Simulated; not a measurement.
{"material": "amorphous Si₁O₁.₇₁N₀.₁₉ on monolayer WSe₂", "family": "amorphous insulators on monolayer channels", "design": {"channel": "WSe2", "host": "Si", "guest": null, "share": 0.3, "nitrogen": 0.1}, "what": "one periodic stack of amorphous Si₁O₁.₇₁N₀.₁₉ and monolayer WSe₂, with two interfaces", "formula": "W12H8N10O85Se24Si48", "method": "A stack is periodic, with one perfect trigonal prismatic sheet of 12 formula units between the two faces of a film of the insulator. The film was melted and quenched alone by the learned potential PET-MAD, with every mass set to 25 u, and four hydrogens on each face, which extra anions balance (two H₂O in an oxide). Restraints kept it within 21 Å, the anions apart, and each hydrogen on an anion near its face. That potential, with D3's dispersion, laid the sheet on the film and set the stack's height. Then r²SCAN+rVV10 relaxed its atoms for up to about eight steps at Γ, and r²SCAN at one other k-point lined up the sheet and the film's middle by the potentials at their atoms. The insulator's edges are medians over 6 cells of the glass alone, which PET-MAD quenched and r²SCAN relaxed. They are from PBE0 with 1/ε∞ of exact exchange, in one snapshot of PET-MAD's zero-point and 300 K vibrations. The sheet is cut from the 2H crystal, as r²SCAN+rVV10 relaxes that. Its edges are the free sheet's in HSE06, each moved as spin–orbit coupling moves r²SCAN's. The code is our DFT code, but for the crystal, the spin–orbit shifts and the glass's ε∞, which are VASP's.", "check_against_measurements": {"summary": "This method failed its check, against 20 barriers for holes by photoemission on MoS₂ and WS₂ of one or more layers. A change of insulator was 1.31 eV off (root mean square), where 0.5 was allowed and predicting no change gives 1.28. The values were 1.0 eV off, and the worst, one each of TiO₂ and ZnO, 2.5 eV. Three changes of channel on silica were 0.95 eV off, against 0.57. Six conduction edges by internal photoemission were from 0.4 eV too low to 1.4 eV too high. These figures are from before hydrogen was tethered to the anions in the melt. The channel's gap, which the barrier for electrons subtracts, is unchecked, as are the density, the permittivity and the bonds.", "properties": {}}, "caveats": ["The barriers rest on the dipoles of the film's faces, which the potential and the assumed amount of hydrogen set, and the standard errors leave that out. The potential feels no long-range field, and nothing keeps a film unpolarised. So a stack's barriers are for the film's middle, between faces whose own can differ by 2 eV. An insulator that is grown on a sheet may meet it quite differently, and its screening of the sheet's gap isn't included.", "A stack has a gap if r²SCAN gives it over 0.3 eV at its one k-point. The others are averaged in, and the mean is unsound if they are the majority.", "By our own rule, a cell is partly crystallised if its cations' strongest Bragg peak is over half a perfect crystal's. Glassy ones have 0.15 to 0.4 of it, and some lie between.", "The hybrid's gaps of these glasses can miss those of real films by about 2 eV either way. Silica's is 9.9 eV against a measured 8.9 (Afanas'ev and Stesmans, 2000).", "The quick quench leaves defects in some films, such as molecules of water, or silicon with under four anions."], "against_photoemission": "This very pair wasn't compared. In the check's SiO₂ on multilayer WSe₂, the insulator's conduction edge over the channel's valence edge is 0.41 eV below one group's measured value. Nitrogen moves the valence edge, and this design may miss by another amount.", "this_stack": {"electron_barrier_ev": 1.982, "hole_barrier_ev": 4.802, "r2scan_gap_at_one_k_point_ev": 2.182}, "mean_of_all_stacks": {"electron_barrier_ev": 2.07, "hole_barrier_ev": 4.713, "percent_with_a_gap": 100.0}, "partly_crystallised": false, "strongest_bragg_peak_of_the_cations": 0.191, "closest_pair_across_without_hydrogen": {"atoms": "Se–Si", "angstrom": 2.97}, "hydrogens_on_no_anion": 0, "oxygens_with_two_or_more_hydrogens": 1, "silicons_with_under_four_anions": 2, "quench_ps": 13.8, "structure_from_learned_potential": {"lattice_angstrom": [[11.424, 0.0, 0.0], [-5.712, 9.894, 0.0], [0.0, 0.0, 28.28]], "sites_fractional": [["W", 0.1778, 0.6845, 0.0557], ["Se", 0.8439, 0.351, 0.9969], ["Se", 0.8447, 0.351, 0.1146], ["W", 0.3448, 0.0185, 0.0563], ["Se", 0.0113, 0.6848, 0.9971], ["Se", 0.011, 0.6844, 0.1146], ["W", 0.1787, 0.1855, 0.0564], ["Se", 0.8446, 0.8511, 0.9969], ["Se", 0.8441, 0.8511, 0.114], ["W", 0.3444, 0.5179, 0.0559], ["Se", 0.0121, 0.1846, 0.997], ["Se", 0.0115, 0.1857, 0.1141], ["W", 0.5117, 0.8513, 0.0561], ["Se", 0.1785, 0.5182, 0.9967], ["Se", 0.1772, 0.5184, 0.114], ["W", 0.5113, 0.3509, 0.0563], ["Se", 0.1779, 0.0193, 0.9982], ["Se", 0.1776, 0.0178, 0.1151], ["W", 0.6776, 0.6839, 0.0557], ["Se", 0.345, 0.3511, 0.9973], ["Se", 0.3452, 0.3524, 0.1153], ["W", 0.8444, 0.018, 0.0557], ["Se", 0.5111, 0.6844, 0.997], ["Se", 0.5114, 0.6846, 0.1145], ["W", 0.6773, 0.1845, 0.0559], ["Se", 0.3456, 0.8516, 0.9978], ["Se", 0.3443, 0.8508, 0.1148], ["W", 0.844, 0.5174, 0.0559], ["Se", 0.5105, 0.1843, 0.9971], ["Se", 0.5113, 0.1845, 0.1153], ["W", 0.0111, 0.8515, 0.056], ["Se", 0.6773, 0.5167, 0.9972], ["Se", 0.6782, 0.5182, 0.1148], ["W", 0.0114, 0.3519, 0.0554], ["Se", 0.6776, 0.0178, 0.997], ["Se", 0.6782, 0.0181, 0.1146], ["N", 0.3609, 0.8943, 0.4664], ["O", 0.8865, 0.1465, 0.7681], ["O", 0.0477, 0.5882, 0.3391], ["O", 0.4399, 0.6238, 0.5778], ["N", 0.1235, 0.1091, 0.663], ["O", 0.4975, 0.3659, 0.6312], ["Si", 0.2431, 0.8573, 0.6869], ["N", 0.0287, 0.595, 0.434], ["O", 0.2539, 0.8638, 0.8228], ["O", 0.53, 0.216, 0.7414], ["N", 0.5629, 0.4218, 0.3259], ["Si", 0.2798, 0.8645, 0.5192], ["O", 0.3264, 0.5417, 0.8643], ["Si", 0.9405, 0.6255, 0.3177], ["O", 0.6938, 0.1334, 0.5311], ["Si", 0.649, 0.9293, 0.6903], ["Si", 0.1753, 0.8047, 0.8728], ["N", 0.3642, 0.1435, 0.5773], ["Si", 0.4013, 0.8116, 0.4218], ["O", 0.52, 0.5945, 0.6647], ["O", 0.7179, 0.8289, 0.222], ["O", 0.636, 0.7519, 0.3084], ["O", 0.818, 0.4926, 0.2928], ["O", 0.8701, 0.482, 0.8661], ["N", 0.6308, 0.6075, 0.4034], ["Si", 0.6253, 0.6979, 0.2545], ["N", 0.5264, 0.7836, 0.4227], ["O", 0.2054, 0.7159, 0.6616], ["O", 0.0124, 0.7488, 0.8716], ["N", 0.6422, 0.8482, 0.6377], ["O", 0.1738, 0.7083, 0.5294], ["Si", 0.6546, 0.0424, 0.3928], ["O", 0.4592, 0.3931, 0.7207], ["O", 0.6768, 0.5901, 0.2507], ["O", 0.1076, 0.869, 0.69], ["O", 0.4821, 0.9777, 0.3943], ["Si", 0.7522, 0.8922, 0.3325], ["Si", 0.6956, 0.2837, 0.4264], ["O", 0.568, 0.0104, 0.7015], ["O", 0.9964, 0.6264, 0.6035], ["O", 0.8648, 0.6744, 0.3545], ["Si", 0.0591, 0.5911, 0.6497], ["O", 0.02, 0.7477, 0.279], ["Si", 0.6703, 0.5924, 0.8205], ["Si", 0.9912, 0.3693, 0.5906], ["O", 0.7227, 0.0501, 0.4442], ["O", 0.0081, 0.4555, 0.5432], ["Si", 0.1403, 0.2536, 0.6668], ["Si", 0.3368, 0.4731, 0.234], ["O", 0.3007, 0.0719, 0.4165], ["O", 0.8696, 0.9698, 0.2938], ["O", 0.7192, 0.9526, 0.8245], ["O", 0.5484, 0.1822, 0.4522], ["O", 0.4665, 0.4123, 0.5428], ["O", 0.1156, 0.9332, 0.5993], ["O", 0.0671, 0.4281, 0.8509], ["O", 0.1177, 0.1167, 0.5393], ["O", 0.6331, 0.322, 0.5628], ["Si", 0.6866, 0.2179, 0.576], ["Si", 0.8668, 0.9586, 0.2363], ["O", 0.8168, 0.8664, 0.3793], ["O", 0.7209, 0.5983, 0.8763], ["O", 0.2705, 0.7173, 0.3897], ["O", 0.0408, 0.288, 0.6964], ["O", 0.4666, 0.6222, 0.2373], ["Si", 0.4887, 0.3118, 0.5774], ["Si", 0.1171, 0.5865, 0.3898], ["O", 0.2435, 0.9284, 0.9094], ["Si", 0.2066, 0.5698, 0.8492], ["O", 0.3279, 0.4364, 0.3411], ["O", 0.6323, 0.8396, 0.7374], ["O", 0.6905, 0.9862, 0.3472], ["O", 0.3683, 0.3644, 0.2586], ["O", 0.1332, 0.4506, 0.3896], ["N", 0.8153, 0.0478, 0.6785], ["O", 0.827, 0.6453, 0.8022], ["O", 0.8314, 0.2881, 0.6024], ["Si", 0.0622, 0.9478, 0.6521], ["Si", 0.5709, 0.3745, 0.7484], ["O", 0.7242, 0.4578, 0.7286], ["O", 0.0802, 0.4684, 0.6323], ["Si", 0.2529, 0.4155, 0.3932], ["Si", 0.8489, 0.4277, 0.7288], ["O", 0.4771, 0.1423, 0.8697], ["Si", 0.5919, 0.4502, 0.3861], ["O", 0.365, 0.5118, 0.4309], ["Si", 0.5291, 0.5765, 0.544], ["Si", 0.6681, 0.4594, 0.2774], ["Si", 0.3087, 0.2066, 0.3941], ["O", 0.9101, 0.433, 0.7814], ["O", 0.2036, 0.953, 0.5146], ["O", 0.1996, 0.4357, 0.2138], ["N", 0.7849, 0.2619, 0.7117], ["O", 0.462, 0.8196, 0.8031], ["O", 0.6023, 0.6864, 0.8115], ["Si", 0.8692, 0.6221, 0.8563], ["Si", 0.8859, 0.1871, 0.7125], ["O", 0.5591, 0.6337, 0.4917], ["Si", 0.4134, 0.0352, 0.6036], ["Si", 0.9167, 0.3912, 0.8357], ["O", 0.6091, 0.3373, 0.2392], ["Si", 0.417, 0.0419, 0.4361], ["O", 0.5742, 0.437, 0.8013], ["O", 0.9155, 0.6218, 0.5163], ["O", 0.6378, 0.1042, 0.7864], ["O", 0.8815, 0.7379, 0.4436], ["Si", 0.5194, 0.6405, 0.4365], ["Si", 0.1987, 0.0433, 0.5584], ["O", 0.9621, 0.5414, 0.6953], ["Si", 0.6043, 0.8244, 0.7938], ["O", 0.9902, 0.9377, 0.2193], ["O", 0.3122, 0.1996, 0.3361], ["Si", 0.798, 0.7229, 0.3951], ["O", 0.8269, 0.2294, 0.8468], ["O", 0.4537, 0.3336, 0.41], ["O", 0.8744, 0.0906, 0.2122], ["O", 0.8707, 0.0123, 0.5813], ["Si", 0.9904, 0.1345, 0.552], ["O", 0.2202, 0.6308, 0.7956], ["O", 0.2009, 0.2553, 0.4075], ["Si", 0.4397, 0.4326, 0.6679], ["O", 0.6988, 0.1995, 0.3807], ["Si", 0.5648, 0.6872, 0.6176], ["Si", 0.3921, 0.353, 0.3148], ["O", 0.309, 0.852, 0.7367], ["O", 0.8966, 0.8676, 0.6487], ["O", 0.196, 0.6765, 0.8855], ["O", 0.5747, 0.1135, 0.6124], ["Si", 0.9432, 0.6467, 0.4607], ["O", 0.3765, 0.9157, 0.5656], ["O", 0.6591, 0.6537, 0.5811], ["O", 0.3495, 0.9822, 0.6551], ["Si", 0.0243, 0.605, 0.5486], ["O", 0.7103, 0.4248, 0.4091], ["Si", 0.7925, 0.162, 0.4862], ["O", 0.051, 0.2667, 0.5875], ["O", 0.8129, 0.3028, 0.463], ["Si", 0.6243, 0.1485, 0.7324], ["O", 0.9287, 0.1662, 0.5052], ["Si", 0.313, 0.7934, 0.7876], ["Si", 0.8185, 0.9476, 0.6335], ["O", 0.282, 0.3873, 0.66], ["Si", 0.7715, 0.1079, 0.8084], ["H", 0.6409, 0.274, 0.2422], ["H", 0.0049, 0.8763, 0.2389], ["H", 0.959, 0.1745, 0.2143], ["H", 0.1032, 0.7548, 0.2682], ["H", 0.3257, 0.0072, 0.8974], ["H", 0.4153, 0.5981, 0.8513], ["H", 0.5092, 0.1208, 0.8412], ["H", 0.4951, 0.2334, 0.8651]]}, "structure_after_r2scan": {"lattice_angstrom": [[11.424, 0.0, 0.0], [-5.712, 9.894, 0.0], [0.0, 0.0, 28.28]], "sites_fractional": [["W", 0.2256, 0.7581, 0.0617], ["Se", 0.8931, 0.4253, 0.003], ["Se", 0.8923, 0.4241, 0.1214], ["W", 0.3917, 0.0914, 0.0621], ["Se", 0.0569, 0.7557, 0.0032], ["Se", 0.0593, 0.7586, 0.1211], ["W", 0.2256, 0.258, 0.0631], ["Se", 0.8924, 0.9245, 0.0023], ["Se", 0.8928, 0.925, 0.1195], ["W", 0.3917, 0.5923, 0.063], ["Se", 0.0611, 0.2595, 0.0031], ["Se", 0.0574, 0.2577, 0.121], ["W", 0.5595, 0.9257, 0.0617], ["Se", 0.2265, 0.5914, 0.003], ["Se", 0.2248, 0.5935, 0.1214], ["W", 0.5602, 0.4259, 0.0631], ["Se", 0.2261, 0.0933, 0.0031], ["Se", 0.2247, 0.0898, 0.1216], ["W", 0.7254, 0.7575, 0.0616], ["Se", 0.3927, 0.4252, 0.0045], ["Se", 0.3928, 0.4259, 0.1228], ["W", 0.8924, 0.092, 0.0614], ["Se", 0.5577, 0.7572, 0.003], ["Se", 0.5604, 0.7603, 0.1209], ["W", 0.7262, 0.2579, 0.0618], ["Se", 0.3928, 0.9252, 0.0029], ["Se", 0.3924, 0.9247, 0.1209], ["W", 0.8916, 0.5908, 0.0625], ["Se", 0.5589, 0.2595, 0.0034], ["Se", 0.5596, 0.2572, 0.121], ["W", 0.0597, 0.9248, 0.0615], ["Se", 0.7252, 0.5902, 0.0031], ["Se", 0.7269, 0.5936, 0.1217], ["W", 0.0599, 0.4257, 0.0623], ["Se", 0.7257, 0.0918, 0.0023], ["Se", 0.7262, 0.0915, 0.1207], ["N", 0.3521, 0.8791, 0.4648], ["O", 0.8677, 0.1309, 0.7658], ["O", 0.045, 0.5706, 0.3384], ["O", 0.4256, 0.6069, 0.5733], ["N", 0.0894, 0.085, 0.6519], ["O", 0.4841, 0.349, 0.6298], ["Si", 0.2239, 0.8434, 0.6873], ["N", 0.0243, 0.5715, 0.4337], ["O", 0.238, 0.8511, 0.8259], ["O", 0.5076, 0.1949, 0.7382], ["N", 0.561, 0.4086, 0.3224], ["Si", 0.2693, 0.8512, 0.5173], ["O", 0.3011, 0.5211, 0.861], ["Si", 0.938, 0.6056, 0.3154], ["O", 0.6783, 0.1142, 0.5306], ["Si", 0.6267, 0.9066, 0.6885], ["Si", 0.1518, 0.7855, 0.8747], ["N", 0.3481, 0.1251, 0.5771], ["Si", 0.3956, 0.7943, 0.4215], ["O", 0.4915, 0.5707, 0.6618], ["O", 0.7446, 0.8233, 0.2207], ["O", 0.6444, 0.7399, 0.3045], ["O", 0.8165, 0.47, 0.292], ["O", 0.8455, 0.4606, 0.8634], ["N", 0.6273, 0.5909, 0.4007], ["Si", 0.6421, 0.6891, 0.2502], ["N", 0.5222, 0.7682, 0.4236], ["O", 0.1857, 0.6998, 0.6636], ["O", 0.9886, 0.7272, 0.8704], ["N", 0.6225, 0.8256, 0.636], ["O", 0.1629, 0.6951, 0.528], ["Si", 0.6509, 0.0223, 0.3931], ["O", 0.4316, 0.3681, 0.7176], ["O", 0.6905, 0.5781, 0.2486], ["O", 0.0895, 0.8571, 0.6882], ["O", 0.478, 0.9588, 0.3936], ["Si", 0.755, 0.8789, 0.3307], ["Si", 0.6884, 0.2662, 0.4247], ["O", 0.5464, 0.9886, 0.6989], ["O", 0.9832, 0.6087, 0.6016], ["O", 0.8624, 0.658, 0.3512], ["Si", 0.0415, 0.5754, 0.6495], ["O", 0.0181, 0.7254, 0.2763], ["Si", 0.6476, 0.5722, 0.8182], ["Si", 0.9782, 0.3555, 0.591], ["O", 0.7194, 0.0337, 0.4451], ["O", 0.0044, 0.44, 0.543], ["Si", 0.1089, 0.2318, 0.6544], ["Si", 0.3529, 0.4707, 0.2236], ["O", 0.2964, 0.0548, 0.4106], ["O", 0.8767, 0.965, 0.2947], ["O", 0.6993, 0.934, 0.8216], ["O", 0.5398, 0.1649, 0.4499], ["O", 0.4482, 0.3915, 0.5412], ["O", 0.098, 0.9056, 0.5961], ["O", 0.0442, 0.4092, 0.8474], ["O", 0.1028, 0.0998, 0.5402], ["O", 0.6172, 0.3036, 0.5613], ["Si", 0.6709, 0.2002, 0.575], ["Si", 0.8884, 0.9556, 0.2372], ["O", 0.8159, 0.85, 0.3782], ["O", 0.6962, 0.5758, 0.874], ["O", 0.2658, 0.6988, 0.3897], ["O", 0.0188, 0.264, 0.691], ["O", 0.4882, 0.6169, 0.2292], ["Si", 0.4727, 0.2931, 0.5761], ["Si", 0.1129, 0.5667, 0.3886], ["O", 0.2109, 0.9035, 0.9134], ["Si", 0.1822, 0.5523, 0.8479], ["O", 0.3278, 0.4238, 0.3381], ["O", 0.6071, 0.8164, 0.7355], ["O", 0.6868, 0.9657, 0.3477], ["O", 0.3738, 0.3605, 0.2533], ["O", 0.1301, 0.4322, 0.3872], ["N", 0.7937, 0.0237, 0.6777], ["O", 0.8046, 0.6248, 0.8002], ["O", 0.8179, 0.2727, 0.6004], ["Si", 0.0394, 0.9246, 0.6475], ["Si", 0.5464, 0.3533, 0.7453], ["O", 0.699, 0.4359, 0.7246], ["O", 0.067, 0.4548, 0.6325], ["Si", 0.2511, 0.399, 0.3896], ["Si", 0.824, 0.406, 0.7261], ["O", 0.4679, 0.0891, 0.8823], ["Si", 0.5877, 0.4335, 0.3824], ["O", 0.3617, 0.4948, 0.4281], ["Si", 0.516, 0.5566, 0.5417], ["Si", 0.6689, 0.4417, 0.2753], ["Si", 0.306, 0.1911, 0.3882], ["O", 0.8839, 0.4107, 0.7786], ["O", 0.194, 0.9407, 0.5123], ["O", 0.2122, 0.4449, 0.2113], ["N", 0.7633, 0.2412, 0.7078], ["O", 0.4406, 0.8019, 0.802], ["O", 0.5828, 0.6685, 0.8095], ["Si", 0.8456, 0.6015, 0.8546], ["Si", 0.8662, 0.1673, 0.7099], ["O", 0.5551, 0.6125, 0.4895], ["Si", 0.3985, 0.0178, 0.6031], ["Si", 0.893, 0.371, 0.8332], ["O", 0.5981, 0.309, 0.2423], ["Si", 0.4097, 0.025, 0.4331], ["O", 0.5516, 0.4185, 0.7975], ["O", 0.9034, 0.597, 0.5138], ["O", 0.6188, 0.0855, 0.7829], ["O", 0.8781, 0.7173, 0.4406], ["Si", 0.516, 0.6228, 0.4343], ["Si", 0.1834, 0.0238, 0.5576], ["O", 0.9386, 0.5218, 0.6931], ["Si", 0.5817, 0.8045, 0.7922], ["O", 0.017, 0.9387, 0.2249], ["O", 0.3108, 0.1889, 0.3304], ["Si", 0.7949, 0.7047, 0.392], ["O", 0.8042, 0.2095, 0.8447], ["O", 0.45, 0.3158, 0.4061], ["O", 0.9008, 0.0889, 0.213], ["O", 0.8506, 0.9929, 0.5806], ["Si", 0.9757, 0.1154, 0.5542], ["O", 0.1952, 0.6182, 0.795], ["O", 0.198, 0.2384, 0.4032], ["Si", 0.4144, 0.4083, 0.6647], ["O", 0.6956, 0.1794, 0.3808], ["Si", 0.5448, 0.6653, 0.6153], ["Si", 0.3911, 0.3436, 0.3093], ["O", 0.2865, 0.8422, 0.7382], ["O", 0.8734, 0.8388, 0.6453], ["O", 0.1715, 0.6555, 0.8854], ["O", 0.56, 0.0975, 0.612], ["Si", 0.936, 0.6236, 0.4583], ["O", 0.3645, 0.901, 0.5642], ["O", 0.6412, 0.63, 0.5806], ["O", 0.3319, 0.9628, 0.654], ["Si", 0.015, 0.5881, 0.547], ["O", 0.7055, 0.407, 0.406], ["Si", 0.7821, 0.1468, 0.4869], ["O", 0.0366, 0.2475, 0.593], ["O", 0.802, 0.2867, 0.4636], ["Si", 0.6029, 0.1281, 0.7293], ["O", 0.9203, 0.1604, 0.509], ["Si", 0.2921, 0.7805, 0.7888], ["Si", 0.7993, 0.9248, 0.6329], ["O", 0.2587, 0.3589, 0.652], ["Si", 0.751, 0.0894, 0.806], ["H", 0.6331, 0.3083, 0.2112], ["H", 0.0264, 0.8734, 0.2441], ["H", 0.9785, 0.176, 0.2199], ["H", 0.0847, 0.716, 0.2584], ["H", 0.3022, 0.9774, 0.9061], ["H", 0.389, 0.5937, 0.8695], ["H", 0.4688, 0.0955, 0.8483], ["H", 0.5185, 0.1818, 0.8931]]}, "definitions": "The barrier for holes is the channel's valence edge less the insulator's, and that for electrons is the insulator's conduction edge less the channel's. By our own rule, the glass's valence edge passes over one filled level for every 20 anions, which in oxides usually puts it 0.2 to 0.7 eV under the highest, and with nitrogen can put it further. Its conduction edge passes over up to as many empty levels that are spread over fewer than ten atoms.", "run_times": ["r²SCAN and HSE06 on the channel in our DFT code, 2 runs (3 to 12 atoms): 24 to 45 s each on 16 vCPUs (AMD EPYC, Intel Xeon).", "melt, quench and vibrations of the glass with PET-MAD, 6 runs (119 atoms): 1,652 to 2,579 s each on 4 vCPUs (AMD EPYC).", "r²SCAN relaxation of the glass in our DFT code, 6 runs (119 atoms): 101 to 241 s each on 16 vCPUs (AMD EPYC, Intel Xeon).", "levels of the glass in our DFT code, once with HSE06 and twice with dielectric-dependent PBE0, 6 runs (119 atoms): 208 to 285 s each on 16 vCPUs (AMD EPYC).", "melt and quench of the film with PET-MAD, 16 runs (151 atoms): 2,203 to 2,420 s each on 4 vCPUs (AMD EPYC).", "relaxation of the sheet on the film with PET-MAD and D3, 16 runs (187 atoms): 458 to 989 s each on 4 vCPUs (AMD EPYC).", "r²SCAN+rVV10 relaxation of the stack in our DFT code, 16 runs (187 atoms): 73 to 184 s each on 16 vCPUs (AMD EPYC, Intel Xeon)."]}